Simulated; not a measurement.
{"formula": "PrScO3", "space_group": "Pnma", "property": "the gap in a hybrid that is tuned to an exact condition in this crystal", "method": {"name": "an optimally tuned hybrid, starting from the crystal as relaxed in r²SCAN", "program": "Our DFT code; Quantum ESPRESSO 7.5 and the patched development version 8.0dev_s227 for the tuning; Wannier90 4.0.3", "run_in": "an optimally tuned hybrid", "in_general": "It is a PBE-based variant of Wing et al.'s hybrid (arXiv:2012.03278). Exact exchange has a share 1/ε∞ at long range. At short range it is tuned until removing an electron from a valence Wannier function costs its level's depth. Elements beyond Ni bring spin–orbit coupling. On 16 simple solids' measured cells, ours missed measured gaps by 0.13 eV on average, 0.4 at worst, allowing for omitted zero-point motion. Quantum ESPRESSO gives the energies, Wannier90 the function, pydefect the images' term and our DFT code the bands. Our own scripts find the share and the function's level and spread, and take spin–orbit coupling and off-mesh edges from a simpler hybrid.", "caveats": ["With r²SCAN's permittivity in place of a hybrid's, this version's gaps lay 0.1 eV under the published method's on average in 16 solids, and 0.3 eV under at most.", "Our PAW files hold the 4f electrons of Pr in the core, as those of a trivalent ion, so its 4f moments and levels are left out unless a method treats that shell by name."]}, "notes": ["The crystal as relaxed in r²SCAN was calculated, with no atom moved, in a hybrid based on PBE whose share of exact exchange changes smoothly with the distance between electrons, from one value to another, and is half-way at 1.3 Å. That distance, set by a range parameter of 0.2 per bohr, is held fixed. Quantum ESPRESSO and Wannier90 tuned the share, and our DFT code gave the bands.", "The share at short range was tuned on a Wannier function of the topmost isolated valence bands (9 per formula unit), the one whose mean level was highest in a first trial. Its centre is at O, and its spread is 1.40 Å².", "The 4f electrons of Pr are held in the core, so this is the gap between the other bands, and any 4f level inside it is missed. The hybrid's stated error wasn't measured on such crystals.", "Our DFT code can't include spin–orbit coupling with that core.", "This is the gap of a rigid lattice. Zero-point motion narrows MgO's by 0.5 eV and LiF's by 1.2 (Miglio et al., arXiv:2011.12765; Engel et al., arXiv:2205.04265)."], "structure": {"cell": {"a": 5.812, "b": 8.054, "c": 5.618}, "sites": [["Pr", "4c", 0.0536, 0.25, 0.4855], ["Sc", "4a", 0, 0, 0], ["O", "4c", 0.4638, 0.25, 0.603], ["O", "8d", 0.2023, 0.5548, 0.7017]], "relaxed_in": "r²SCAN", "starting_structure": "a measured one from the Crystallography Open Database"}, "values": {"band_gap_by_the_optimally_tuned_hybrid_in_eV": 6.69, "excess_of_the_least_direct_gap_over_the_band_gap_by_the_optimally_tuned_hybrid_in_eV": 0, "tuned_share_of_exact_exchange_at_short_range_in_%": 24.9, "spread_of_the_Wannier_function_that_it's_tuned_on_in_Å²": 1.4}, "notes_on_the_results": {"notes": ["At long range the share is 21.9%, the inverse of the electronic permittivity, which by perturbation theory in r²SCAN is 4.56, the mean of the principal values 4.43, 4.60 and 4.66.", "In exact theory, taking an electron out of the highest filled level costs just that level's depth. A solid's bands are too spread out to show whether a hybrid obeys this, so it is asked of the function. In a cell of 40 atoms, with 0.56 eV added for the hole's periodic images, taking the electron out cost 0.04 eV more than the depth at a share of 24%, and 0.16 eV less than the depth at a share of 29%. A straight line through those gives the tuned share, 24.9%. An error of a tenth in the images' term would move that by 1.4 points.", "Band gap in the tuned hybrid, without spin–orbit coupling: 6.69 eV, direct, at Γ."]}, "run_times": {"this_calculation": ["Our DFT code, r²SCAN DFPT permittivity and Born charges with their ground state (20 atoms, 36 k-points, 144-point k-mesh for the field's response in a reduced basis): 86 s on 16 vCPUs (AMD EPYC).", "pydefect, image-charge correction: 2 s on 4 vCPUs (AMD EPYC).", "Our DFT code, PBE-based global hybrid single point with band energies (20 atoms, 24 k-points, bands at 6 k-points): 73 s on 16 vCPUs (AMD EPYC).", "Our DFT code, range-separated hybrid single point (20 atoms, 24 k-points): 30 s on 16 vCPUs (AMD EPYC)."]}}